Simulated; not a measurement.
{"fragment": "SiHI2", "formula": "SiHI2", "covered_by": "N(CH3)2*, 5 in the cell, or 3.7 a nm²", "face": "Mo₃Si(110)", "about": "Part of a network of reactions for the thermal atomic layer deposition of Mo3Si on itself. The slab was cut from the crystal at rev-vdW-DF2's lattice (a = 4.891 Å), and is 6.7 Å thick, with its lowest 44% of atoms held and Si outermost. In rev-vdW-DF2 it had the lowest surface energy of 15 endings of 5 low-index faces that aren't polar, each in its smallest cell, at chemical potentials midway between those of the film's equilibria with its two neighbouring solids. In rev-vdW-DF2's tests of this slab with Cl, CO and an adatom, a finer k-mesh than the energies' moved an energy of adsorption by up to 0.008 eV (0.5%), a wider cell (where the site was the same) by 0.005 eV (0.3%), and more held layers by 0.05 eV (3.1%), where the percentages are of those energies' mean size.", "method": "Plane-wave PAW DFT in our DFT code. rev-vdW-DF2 made the structures and vibrations, from starts that learned potentials proposed, and r²SCAN+rVV10, optB88-vdW and RPBE are single points on those structures. optB88-vdW is close kin to rev-vdW-DF2, so their agreement shows little. RPBE has no dispersion, so it binds large fragments too weakly, to the slab and to each other. A star marks what is adsorbed. Energies are electronic, with no zero-point energy unless they say so. PET-MAD ran with D3 dispersion. The slab is Mo48Si24, with its lowest 32 atoms held, in a cell of 1.35 nm² by 22.5 Å, with a dipole correction. Its k-mesh is 2×2 shifted for structures and 3×3 shifted for energies, which are extrapolated from a Gaussian smearing of 0.2 eV. Each energy had a search for lower electronic states. rev-vdW-DF2's also tested for a magnet, and the other methods have spin only where it found one. In a bond or a structure the slab's atoms are marked (s) and the layer's (l), and z is from the slab's highest atom under the layer alone. Atoms count as bonded within 1.22 times the sum of their covalent radii plus 0.1 Å, and hollows of different stacking aren't told apart. Wavenumbers are with the slab held still, so by the reduced mass the stretch of a bond to one of its atoms is too low, by up to about half where that atom is much the lighter. The layer is held still too, so the stretch of a heavy atom's bond to one of its light atoms can be several times too low. The layer's copies are spectators, and whatever the equation names is added to them. Every structure has that same count, which stay whole on the slab but are arranged anew, and its energy is taken against the layer alone, as its own search arranged it, which needn't be the lowest way. What is added can squeeze the spectators into the rest of a small cell, which can cost more than on a wide face at this coverage. Only a metal atom that is added, bare or in a complex, may bond to spectators, and not if one of its ligands is their like. Any other bond to one counts as another species, and so as another step. Whether such a layer would form, or last at a process's temperature, isn't tested here.", "the_layer_alone_in_rev-vdW-DF2": {"copies_by_their_bonds": {"N to 1 Mo and 1 Si": 3, "N to 1 Si": 2}}, "known_errors": ["Against 9 binding energies of H, O and small molecules on Ru, Rh and Ir, derived from measurements, the mean absolute error was 0.33 eV (29% of the mean size) in rev-vdW-DF2, 0.49 (43%) in r²SCAN+rVV10, 0.33 (29%) in optB88-vdW and 0.29 (25%) in RPBE. In rev-vdW-DF2, all of them were too strong. RPBE's error is mostly that of NH₃ and two alkanes, which it binds too weakly or not at all. In rev-vdW-DF2, 7 differences between them of over 0.2 eV (0.61 on average) were 25% off, and 100% had the right sign. So rev-vdW-DF2 missed our pass mark (0.2 eV and 25%, with differences under 50% off and 85% right in sign). Trends between faces are barely tested. No measured case had a halogen, a precursor or a large ligand, or was on Mo or a compound.", "That check is of clean faces. Among spectators only two values were checked, water's binding among O on Ru and CO's barrier to burning among O on Rh (with 0.44 of a layer, against the measured 0.5), and the mean absolute error was 0.18 eV (20% of the mean size) in rev-vdW-DF2, 0.33 (37%) in r²SCAN+rVV10, 0.18 (21%) in optB88-vdW and 0.27 (30%) in RPBE. These are too few for a pass.", "A lower arrangement may exist. A fragment that is no step's reactant has seldom had such a start.", "Of 161 random states and tops on covered faces, a search twice as long from another seed found one lower by over 0.1 eV for 29 (18%), by 1.12 eV at most, and only a higher one for 25. It found one for 1 of the 2 that had none.", "In 14 random cases with no spin in the narrower cells, VASP's r²SCAN+rVV10 gave the saddles' heights over their two ends within 0.008 eV of this program's on average (1.0% of their mean size), and 0.04 eV at worst."], "search": "The learned potential PET-MAD relaxed 64 starts, and then 64 changes to the lowest. Some were set aside, as it broke up (7 starts); a spectator rose out of contact with the slab (4 starts); it bonded to a spectator (3 starts). Another learned potential relaxed the lowest again. DFT relaxed 3 of the proposed structures.", "reaction": "2 HI(g) + SiH4(g) → SiHI2* + 2.5 H2(g)", "its_energy_eV": {"covered": {"rev-vdW-DF2": -2.57, "r²SCAN+rVV10": -2.75, "optB88-vdW": -2.64, "RPBE": -0.87, "range": "1.88 eV, 85% of their mean size (0.18 eV without RPBE)", "signs": "agree"}, "clean": {"rev-vdW-DF2": -3.33, "r²SCAN+rVV10": -3.3, "optB88-vdW": -3.33, "RPBE": -2.11}}, "rise_from_the_clean_face_eV": {"rev-vdW-DF2": 0.76, "r²SCAN+rVV10": 0.56, "optB88-vdW": 0.69, "RPBE": 1.23, "range": "0.67 eV, 83% of their mean size (0.20 eV without RPBE)", "signs": "agree"}, "in_rev-vdW-DF2": {"bonded": "I to 1 Si; Si to 2 Mo and 2 Si; H to 1 Mo", "bonded_on_the_clean_face": "I to 1 Mo (×2); Si to 1 Mo", "bonds_to_the_slab_Å": {"I1–Si(s)": [3.08], "Si2–Mo(s)": [2.51, 2.69], "Si2–Si(s)": [2.65, 2.73], "H3–Mo(s)": [1.85]}, "own_bonds_Å": {"I1–Si2": 2.68, "Si2–H3": 1.67, "Si2–I4": 2.61}, "bader_charge_e": -0.6, "bader_charges_e": {"I1": -0.4, "Si2": 0.79, "H3": -0.55, "I4": -0.44}, "work_function_eV": {"the_layer_alone": 3.42, "with_it": 4.2}, "wavenumbers_cm-1": "30 49 58 64 80 95 212 233 338 598 1256 1435", "to_the_nearest_spectators_Å": ["I1–H(l) 2.85", "I1–H(l) 3.07", "I4–H(l) 3.14"], "structure_Å": "I1 0.00 0.00 2.84; Si2 2.15 0.76 1.44; H3 2.66 -0.81 1.19; I4 3.76 0.73 3.50; Si(s) 0.23 0.00 -0.23; Mo(s) 2.66 -0.86 -0.65; Mo(s) 1.84 2.11 -0.65; Si(s) 4.27 1.29 -0.22; H(l) -0.63 -2.76 3.17; H(l) -0.93 2.85 2.18; H(l) 6.78 0.53 2.66"}, "doubts": ["Some of these results are doubtful; see the notes after them."], "notes_on_the_results": {"doubts": ["In rev-vdW-DF2 1 of 5 starts of SiHI2* on the clean face didn't stay as they were. The lowest of those became SiI2* + H*, 0.47 eV above the given state, which may be short-lived."]}, "run_times": ["a search for a fragment's layers with the learned potential PET-MAD (162 atoms): 3,865 s on 16 vCPUs (AMD EPYC).", "anneals by molecular dynamics, and relaxations with a learned potential, and not DFT (117 atoms): 123 s on one shared H100.", "relaxations with a learned potential, and not DFT, 2 runs (117 to 121 atoms): 1 to 2 s each on one shared H100.", "rev-vdW-DF2 relaxation of a slab in our DFT code, 8 runs (117 to 121 atoms): 122 to 371 s each on 16 vCPUs (AMD EPYC, Intel Xeon).", "rev-vdW-DF2 single point on a slab in our DFT code, with a search for lower electronic states, 4 runs (117 to 121 atoms): 31 to 382 s each on 16 vCPUs (AMD EPYC).", "a search for a fragment's poses with the learned potential PET-MAD (76 atoms): 358 s on 16 vCPUs (AMD EPYC).", "a search for a fragment's poses among spectators with the learned potential PET-MAD (121 atoms): 919 s on 16 vCPUs (AMD EPYC).", "r²SCAN+rVV10 single point on a slab in our DFT code, with a search for lower electronic states, 2 runs (117 to 121 atoms): 169 to 651 s each on 16 vCPUs (AMD EPYC, Intel Xeon).", "optB88-vdW single point on a slab in our DFT code, with a search for lower electronic states, 2 runs (117 to 121 atoms): 50 to 66 s each on 16 vCPUs (AMD EPYC).", "RPBE single point on a slab in our DFT code, with a search for lower electronic states, 2 runs (117 to 121 atoms): 51 to 68 s each on 16 vCPUs (AMD EPYC, Intel Xeon).", "rev-vdW-DF2 force constants of an adsorbate by finite differences in our DFT code (121 atoms): 608 s on 16 vCPUs (AMD EPYC)."]}